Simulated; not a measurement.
{"formula": "Na2AuSb", "space_group": "Cmcm", "property": "point defect", "of": {"defect": "Sb vacancy"}, "method": {"name": "r²SCAN+rVV10 supercell at one k-point, searched from several starting structures in PBEsol, corrected for its size, and set against HSE06's band edges", "program": "VASP 6.6.1, with our DFT code for the band edges and the permittivity, and pydefect 0.10.1 for the correction", "known_error": "Seven anion vacancies' levels were 0.6 eV from measured ones on average; formation energies were 0.5 eV off for Schottky and Frenkel pairs, nearly all in halides, and a like calculation of neutral oxygen vacancies was 0.8 eV off."}, "notes": ["Charges from +3 to −3 were calculated, in a supercell of 48 atoms whose images lie 10.9 Å apart. There, at one mean-value k-point, away from Γ, VASP relaxed 16 defect structures with PBEsol, and then, with r²SCAN+rVV10, the best at each charge that the defect held. A relaxation stops, often at its first step in the second functional, once it is predicted to gain under 4 meV more in the first or 8 meV in the second, and that gain is counted. One that runs out of steps may have up to 50 meV left. The size correction (after Kumagai and Oba) uses a static permittivity of 11 to 29 by axis.", "The remaining notes are on the crystal's structure and ground state.", "Without spin–orbit coupling, a narrow gap in r²SCAN+rVV10 of a compound of Sb, Te, Hg or Tl can be too wide as well as too narrow.", "With spin–orbit coupling a gap in r²SCAN+rVV10 is usually too narrow, so it needn't be nearer the real one than the gap without."], "caution": "Some of these results are doubtful; see the notes after them.", "values": {"host_band_gap_eV": 0.67, "stable_charges": [1, 0], "transition_levels": [{"charges": "+1/0", "above_valence_band_eV": 0.66, "below_conduction_band_eV": 0.01, "kind": "shallow donor"}], "formation_energy_with_fermi_level_at_valence_band_top_eV": {"+2": 1.13, "+1": 0.61, "0": 1.26}, "formation_energy_with_fermi_level_in_mid_gap_eV": 0.94, "growth_for_these_energies": {"favours_the_defect": "most", "chemical_potentials_from_elements_at_0_K_eV": {"Sb": -0.83}, "in_equilibrium_with": ["solid NaAu₂ from the Materials Project", "solid Na₃Sb from the Materials Project"]}, "opposite_growth": {"chemical_potentials_from_elements_at_0_K_eV": {"Sb": -0.04}, "in_equilibrium_with": ["solid NaAuSb from Alexandria", "solid NaSb from the Materials Project"], "adds_to_formation_energy_eV": 0.79}}, "structure": {"cell": {"a": 9.181, "b": 7.519, "c": 5.82}, "sites": [["Na", "8g", 0.1784, 0.3365, 0.25], ["Au", "4a", 0, 0, 0], ["Sb", "4c", 0, 0.7019, 0.25]], "relaxed_in": "r²SCAN+rVV10", "starting_structure": "a measured one from the Crystallography Open Database"}, "ground_state": {"method": "r²SCAN+rVV10", "program": "our DFT code", "energy_above_hull_meV_per_atom": 0, "magnetic_order": "none"}, "notes_on_the_results": {"notes": ["Aligned by the mean electrostatic potential, HSE06's valence-band top lies 0.19 eV below r²SCAN+rVV10's, and its conduction-band bottom 0.02 eV below r²SCAN+rVV10's, whose gap is 0.49 eV with the supercell's settings. These values leave out spin–orbit coupling, which narrows the ground state's gap by 0.15 eV. Unless it is said below, a deep level stays put while those edges move, so its depth changes by that edge's shift.", "The level (+1/0) is shallow: no deeper state of its electron was found by a search that began in PBEsol, and a hydrogen-like model with a calculated band mass of 0.25 free-electron masses binds it by under 0.01 eV.", "At a charge of +1, its 2 nearest Au (at first 2.67 Å away) move about 0.15 Å inwards, and its 4 nearest Na (at first 3.12 to 3.20 Å away) move by up to 0.1 Å outwards and 0.2 Å inwards.", "With the Fermi level at the valence-band top, the formation energy is 1.83 eV at a charge of +3 and 2.69 eV at −1. By these runs those charges are never stable, and in a larger cell the defect may not keep them.", "At a charge of +2, where it isn't stable, the last carriers may be the band's own, which only so small a cell holds near the defect."]}, "run_times": {"this_property": ["Our DFT code, r²SCAN single point, 2 runs (8 atoms): 9 s (48 k-points) and 17 s (192 k-points) on 4 vCPUs (Intel Xeon).", "Our DFT code, r²SCAN single point with band energies, 2 runs (8 atoms, 120 k-points): 19 s (bands at 64 k-points) and 23 s (bands at 118 k-points) on 4 vCPUs (AMD EPYC).", "Our DFT code, HSE06 single point with band energies (8 atoms, 105 k-points, bands at 7 k-points): 1.9 min on 16 vCPUs (AMD EPYC).", "Our DFT code, r²SCAN single point with band energies (8 atoms, 108 k-points, bands at 4 k-points): 11 s on 4 vCPUs (AMD EPYC).", "Our DFT code, r²SCAN DFPT Γ-point phonons, permittivity and Born charges with their ground state (8 atoms, 192 k-points, 1,200-point k-mesh for the density and further k-points of its own for the field's response): 1.8 min on 16 vCPUs (AMD EPYC).", "pydefect, finite-size charge corrections, 19 runs: 2 to 4 s each on 4 vCPUs, summing to 40 s.", "Its runs, timed or not, include those on the perfect crystal, and any on an element, but not those behind its hull of competing phases."]}}